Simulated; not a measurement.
{"formula": "NaYbSiO4", "space_group": "Pnma", "property": "effective masses", "method": {"name": "r²SCAN without spin–orbit coupling or phonons, as the bare bands' conductivity masses, averaged over each edge's carriers at 300 K", "program": "The DFT code and BoltzTraP2 26.3.1"}, "notes": ["A carrier's mass is the harmonic mean over directions.", "The distance to the next band is the least at one k-point, among the states within 0.1 eV of the edge.", "A density-of-states mass is that of one band with both spins which would hold as many carriers.", "Spin–orbit coupling on its heavy atoms can change the masses markedly.", "The moments are held in their order, which a real crystal may have lost at 300 K. Another order, even of nearly the same energy, can halve or double a heavy mass.", "Values are capped at 50 mₑ. A heavier mass is only rough, and the interpolation's noise can make it far too light.", "Coordinates of k are in the reciprocal axes of the conventional cell.", "The remaining notes are on the crystal's structure and ground state.", "r²SCAN binds trivalent Yb too weakly, by about 0.6 eV for each Yb atom beyond its usual error, and divalent YbCl₂ by 0.4, in our tests against measurement. It also puts Yb's filled 4f levels too high, which narrows the gap of a compound of divalent Yb or closes it.", "Beside the open 4f shell of trivalent Ce, Eu or Yb, the gap in r²SCAN usually opens at the 4f levels, and was 4 to 8 times too narrow in our tests on five oxides.", "With spin–orbit coupling a gap in r²SCAN is usually too narrow, so it needn't be nearer the real one than the gap without.", "r²SCAN can choose the wrong magnetic order, or give one to a crystal that really has none."], "caution": "Some of these results are doubtful; see the notes after them.", "structure": {"cell": {"a": 11.03, "b": 6.342, "c": 5.085}, "sites": [["Na", "4a", 0, 0, 0], ["Yb", "4c", 0.2206, 0.25, 0.4992], ["Si", "4c", 0.4006, 0.25, 0.9401], ["O", "4c", 0.0395, 0.25, 0.6655], ["O", "4c", 0.3877, 0.25, 0.2554], ["O", "8d", 0.1714, 0.5501, 0.2984]], "relaxed_in": "r²SCAN", "starting_structure": "a calculated one from the Materials Project"}, "values": {"electron_mass_mₑ": 46, "electron_masses_by_direction_mₑ": {"along b": 21, "along c": "over 50", "along a": "over 50"}, "electron_density_of_states_mass_mₑ": 19, "effective_density_of_conduction_states_at_300_K_per_cm3": 2e+21, "conduction_bottom_at": "Γ", "distance_to_the_next_conduction_band_of_its_spin_eV": 0.0, "distance_to_the_conduction_bottom_of_the_other_spin_eV": 3.73, "hole_mass_mₑ": 3.7, "hole_masses_by_direction_mₑ": {"along b": 1.8, "along a": 7.5, "along c": 8.1}, "hole_density_of_states_mass_mₑ": 2.5, "effective_density_of_valence_states_at_300_K_per_cm3": 1e+20, "valence_top_at": "Γ", "distance_to_the_next_valence_band_of_its_spin_eV": 0.0, "distance_to_the_valence_top_of_the_other_spin_eV": 0.33}, "ground_state": {"method": "r²SCAN", "program": "dft", "energy_above_hull_meV_per_atom": 0, "magnetic_order": "ferromagnetic", "kind_of_order_is_decided_in_this_method": false}, "notes_on_the_results": {"notes": ["Electrons, whose edge lies at Γ: 21.3 mₑ along b, 90 along c and 130 along a, with a harmonic mean of 45.6. Their density-of-states mass, that of one band with both spins which would hold as many carriers as all their valleys do, is 18.8 mₑ. At the edge's own wavevector, the next band of its spin lies 0.02 eV higher. Among the states within 0.1 eV of the edge, that vertical distance falls to zero. The other spin's edge lies about 3.73 eV higher.", "HSE06 puts the conduction bottom at zone-boundary point k = (0, 0, 0.5), so the electrons' masses may differ from these.", "HSE06 puts the valence top at zone-boundary point k = (0, 0, 0.5), so the holes' masses may differ from these.", "The gap of these bands, 0.85 eV, is well under HSE06's, 4.88, so their edges may be other states than the real ones, or have other shapes.", "The remaining notes are on the crystal's structure and ground state.", "Learned potentials relaxed some other structures of this formula and put them higher, and DFT didn't calculate them, so one may still be lower.", "The magnetic order is undecided, since the lowest states are too close to rank with confidence.", "The gap depends on the order: in r²SCAN and on the same k-points, another state, with opposed spins and no net moment, has a gap that is 0.15 eV wider."], "on_the_method": {"known_error": "We have no test on magnets or on bands as narrow as its electrons' and holes', whose masses depend strongly on the functional, and whose real carriers often hop as small polarons."}}, "run_times": {"this_property": ["r²SCAN single point with band energies, 7 runs (28 atoms, 128 k-points, spin-polarised): from 1.9 min (bands at 36 k-points) to 4.0 min (bands at 160 k-points) on 16 vCPUs (AMD EPYC), summing to 18 min.", "BoltzTraP2, band interpolation and Boltzmann transport (28 atoms, 20 bands, 238 irreducible k-points): 6 s on 4 vCPUs (Intel Xeon).", "Together these used 4.9 vCPU-hours."]}}